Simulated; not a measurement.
{"formula": "Y4GaTeSe2", "space_group": "P2/m", "property": "Bader charges", "method": {"name": "r²SCAN+rVV10, with Bader's analysis of the density", "program": "our DFT code", "known_error": "In our tests on over 100 crystals, our DFT code's and VASP's mean charges of an element differed by 0.01 e in the median, and by about 0.3 e at most, in perchlorates, where our DFT code's match a calculation with all the electrons."}, "notes": ["Sites are numbered by element in the order of the structure's list, and are given only where an element's atoms differ by 0.05 e or more.", "A Bader charge is not an oxidation state: in a salt it's usually smaller, and in an alloy it also counts how the atoms share the space.", "Our own script averages the atoms' charges, and gives any maximum of the density on a bond between two like atoms of a non-metal or metalloid to those atoms.", "Electrons between the atoms, as in an electride, count as an atom's unless the density has a maximum there.", "The values leave out spin–orbit coupling."], "values": {"mean_charges_e": {"Y": 1.68, "Ga": -2.1, "Te": -1.5, "Se": -1.56}, "charges_of_unlike_sites_e": {"Se1": -1.62, "Se2": -1.5}, "mean_basin_volumes_Å3": {"Y": 16.6, "Ga": 34.6, "Te": 38.2, "Se": 32.9}}, "structure": {"cell": {"a": 7.222, "b": 4.106, "c": 7.318, "beta": 108.88}, "sites": [["Y", "2m", 0.255, 0, 0.7728], ["Y", "2n", 0.2463, 0.5, 0.236], ["Ga", "1a", 0, 0, 0], ["Te", "1f", 0, 0.5, 0.5], ["Se", "1e", 0.5, 0.5, 0], ["Se", "1g", 0.5, 0, 0.5]], "relaxed_in": "r²SCAN+rVV10", "starting_structure": "a calculated one from the Alexandria database"}, "ground_state": {"method": "r²SCAN+rVV10", "program": "our DFT code", "energy_above_hull_meV_per_atom": 43, "magnetic_order": "none"}, "run_times": {"this_property": ["Our DFT code, r²SCAN+rVV10 single point with Bader charges (8 atoms, 420 k-points): 14 s on 16 vCPUs (AMD EPYC)."]}}